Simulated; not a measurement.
{"formula": "Mn24Al5", "space_group": "I-43m", "property": "magnetic ground state among collinear orders", "method": {"name": "r²SCAN", "program": "dft", "known_error": "On metals of V to Ni other than oxides and halides in our tests, it told rightly whether a magnet has a net moment or is an antiferromagnet in 82 of 96, made strong magnets' net moments 14% too large on average, and gave moments to 13 of 22 that have no magnetic order. Its competing phases and elements may have used any of our builds. Put on one zero, their energies agreed within 0.13 meV per atom in nine of ten, but about one magnetic run in fifty ended in another state."}, "notes": ["The moments are spins alone, and a site's is that within a sphere whose radius is about 0.4 of its atom's shortest bond.", "A label such as Mn1 counts that element's sites, in the structure's order.", "Plain r²SCAN's moments in the antiferromagnetic metals that we tested were about right where the measured ones are large, but 1 to 2 μB too high where those are about 2 μB or less. Plain r²SCAN also gives moments, small or large, to many metals that have no magnetic order.", "r²SCAN's large moments on Mn made several metals' volumes over 5% too large in our tests."], "caution": "Some of these results are doubtful; see the notes after them.", "structure": {"cell": {"a": 9.223}, "sites": [["Mn", "24g", 0.0884, 0.0884, 0.2787], ["Mn", "24g", 0.1435, 0.1435, 0.5321], ["Al", "2a", 0, 0, 0], ["Al", "8c", 0.3172, 0.3172, 0.3172]], "relaxed_in": "r²SCAN", "starting_structure": "a calculated one from the Alexandria database"}, "values": {"magnetic_order": "antiferromagnetic", "kind_of_order_is_decided_in_this_method": true, "net_moment_μB_per_formula_unit": 0.0, "site_moments_μB": {"Mn1": {"from": -2.94, "to": 2.94}, "Mn2": [3.4, -3.4, 3.37, -3.37, 3.26, -3.26]}, "list_of_orders": [{"order": "the ground state's order (spins opposed in all of the Mn1–Mn1 pairs at 2.31 Å, all of the Mn1–Mn2 pairs at 2.45 Å, 2/3 at 2.63 Å and half at 4.17 Å)", "energy_meV_per_magnetic_atom": -425}, {"order": "spins opposed in all of the Mn1–Mn1 pairs at 2.31 Å, all of the Mn1–Mn2 pairs at 2.45 Å, half at 2.63 Å and half at 4.17 Å", "energy_meV_per_magnetic_atom": -412}, {"order": "spins opposed in all of the Mn1–Mn1 pairs at 2.31 Å, all of the Mn1–Mn2 pairs at 2.45 Å, 2/3 at 2.63 Å and none at 4.17 Å", "energy_meV_per_magnetic_atom": -407}, {"order": "parallel spins", "energy_meV_per_magnetic_atom": 0}]}, "ground_state": {"method": "r²SCAN", "program": "dft", "energy_above_hull_meV_per_atom": 74}, "notes_on_the_results": {"notes": ["By their coarse meshes of k-points, the list's energies can be several meV off.", "Spins are opposed in all of the Mn1–Mn1 pairs at 2.31 Å and in all of the Mn1–Mn2 pairs at 2.45 Å.", "This is the lowest state found from 94 collinear starts. The list's distances and energies, per Mn, are from rougher runs with fewer k-points, on one structure close to the final one. With the two compared states relaxed and with the full k-points, this state lies 73 meV per Mn below the state that parallel spins led to. Some spins of a parallel start turned over by themselves, so there is no relaxed parallel state to compare with. The list leaves out further states, from −402 up.", "By our own fit to the orders' energies, the couplings compete. So a non-collinear order, which this search leaves out, is likely to be lower.", "In its magnetic order, a distortion strains the crystal by up to 1.0% and shifts atoms by up to 0.08 Å, which is averaged out in the structure that is given."]}}